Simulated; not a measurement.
{"material": "amorphous SiO₂/largely crystalline HfO₂ with an oxide layer of 75% Sn and 25% Ti", "family": "dipole layers between amorphous silica and largely crystalline hafnia", "design": {"dopant": "Ti", "codopant": "Sn", "share": 75}, "added_cations_1e14_per_cm2": {"Sn": 5.44, "Ti": 1.81}, "method": "Learned potentials made this structure. NEP89 quenched the two films, and PET-MAD relaxed them, and then, with every mass set to 25 u, melted the middle of the stack at 5000 K, held it at 3200 K for 4.5 ps, cooled it to 1400 K in 9 ps and then to 100 K, and relaxed it. r²SCAN at 500 eV (PAW, Γ point, dipole correction) then relaxed it for up to 12 steps, towards 0.12 eV/Å. Atoms tagged 0 stayed where the potentials put them, and those tagged 2 moved as one body. The undoped stacks' and crystalline oxides' values were calculated beforehand in the DFT code, with the same PAW files. A threshold shift is the vacuum step of a blank, which is the same stack with a layer of HfO₂, less this stack's.", "check_against_measurements": "This method missed its check: for six elements, differences between mean shifts were 0.32 V off, where 0.25 was allowed and predicting no change gives 0.44. That supports a large change's direction, and not its size. The other quantities are unchecked. No measured shift was compared for Sn. Measured with Ti alone, in other stacks: about +0.25 V for 1 nm of its oxide (Maeng et al., Applied Physics Letters 96, 082905, 2010).", "limits": "There is no silicon channel, gate metal or fixed charge, and the layer was put at the interface by hand. The potentials have no explicit long-range electrostatics. PET-MAD's energies favour large dipoles more than r²SCAN's do, so it probably exaggerates differences between layers. The slab's free faces can set its gap. The melt's height is fixed by an assumed volume for each oxide, which the added thickness mostly repeats.", "note": "This is one small glass. Its step scatters from glass to glass by 0.6 to 1.2 V, depending on the layer, so only the mean of many is a prediction. A state's shares are as the DFT code divides it among the atoms, and another division would give other shares.", "zero_of_the_shifts": "The blank only adds HfO₂ to HfO₂, which should shift nothing, yet its vacuum step lies 0.26 ± 0.05 V from that of the stack with no layer, for an unknown cause. So the zero of these shifts is unsure by about that much, and those from the blank were mostly more negative than the measured ones. This layer's mean shift is negative from the blank and positive from the stack with no layer, so the calculation doesn't show which way it moves a threshold.", "threshold_shift_of_all_cells_V": {"mean": -0.177, "standard_error": 0.064, "cells": 120, "mean_from_the_stack_with_no_layer": 0.059}, "r2SCAN": {"vacuum_step_hafnia_less_silica_eV": -1.821, "slab_gap_eV": 3.115, "highest_filled_state_shares": {"Si": 0.02, "O": 0.95, "Hf": 0.01, "Ti": 0.01, "Sn": 0.01}, "lowest_empty_state_shares": {"Si": 0.01, "O": 0.56, "Hf": 0.07, "Ti": 0.02, "Sn": 0.34}, "threshold_shift_V": 0.293, "largest_force_left_eV_per_angstrom": 0.066, "dopants": {"Sn": {"effective_coordination_number": 4.68, "oxygen_bond_angstrom": 2.015, "share_of_its_oxygens_on_Si": 0.33, "share_of_its_oxygens_on_Hf": 0.48}, "Ti": {"effective_coordination_number": 3.92, "oxygen_bond_angstrom": 1.826, "share_of_its_oxygens_on_Si": 0.0, "share_of_its_oxygens_on_Hf": 0.75}}, "Si_O_Si_bridges": 43, "oxygens_on_one_Si": 10, "O_O_bonds": 0}, "structure_from_the_learned_potentials": {"cell_angstrom": [10.5, 10.5, 29.0], "elements": "Si O O O O O O O O O Si O Si O O Si Si Si O O O O Si O O O O O Si O O Si O O O Si Si O O O O O O O O Si O Si O O Si Si Si O Si Si Si Si O O Si O O Si O O O Si O O Si O O O Hf Hf Hf O O Hf Hf O O O O Hf O O O Hf O O Hf O O O Hf O O Hf Hf Hf O Hf O O O O Hf O Hf O O O Hf Hf O O O O Hf O Hf O Hf O O O O Hf O O O O O O O Hf O O O O Hf Hf Ti Ti O O O O O O O O Sn Sn O Sn O Sn O Sn O O O O Sn O", "tags": "101111111000101100001001001001001111110001001000101111111000110011000111211211111111222211121212121221211221222221112122212122121222112111211222111111111111111111111111", "positions_angstrom": [[8.883, 0.888, 16.135], [1.604, 3.578, 8.506], [8.834, 1.629, 9.644], [10.027, 4.715, 9.878], [9.931, 2.039, 16.541], [5.672, 9.266, 10.378], [7.444, 0.415, 11.658], [5.955, 4.603, 10.119], [7.706, 8.394, 11.939], [5.848, 6.997, 8.868], [1.526, 3.075, 6.972], [8.261, 9.441, 5.241], [8.416, 1.655, 11.223], [1.726, 1.472, 6.907], [10.121, 6.723, 11.652], [0.567, 8.01, 11.669], [8.939, 3.014, 5.887], [4.393, 4.19, 6.914], [9.164, 0.213, 7.364], [5.529, 4.785, 5.856], [4.171, 0.793, 10.641], [5.599, 0.946, 6.07], [9.341, 0.075, 5.747], [4.962, 9.716, 16.444], [7.541, 5.536, 7.426], [2.897, 3.779, 6.309], [3.132, 5.521, 13.02], [0.413, 10.182, 5.485], [8.28, 0.438, 8.685], [8.563, 4.6, 15.286], [4.138, 5.215, 8.147], [7.196, 8.347, 5.873], [2.083, 7.57, 11.931], [8.921, 7.712, 14.845], [1.032, 0.587, 9.797], [0.858, 1.372, 11.218], [1.488, 9.584, 9.351], [7.514, 2.921, 11.59], [1.435, 9.415, 7.725], [3.192, 10.084, 5.837], [8.231, 4.339, 5.184], [9.871, 1.34, 11.931], [5.116, 2.912, 7.61], [6.744, 0.899, 8.4], [8.507, 6.808, 9.502], [7.1, 5.345, 5.866], [7.702, 2.66, 6.911], [7.386, 6.855, 8.369], [2.977, 9.181, 9.845], [7.171, 6.848, 5.186], [1.052, 4.138, 9.932], [4.978, 5.75, 9.465], [3.628, 1.199, 12.14], [8.029, 5.365, 11.586], [4.382, 9.977, 9.701], [9.188, 5.89, 10.637], [7.189, 9.489, 10.878], [1.708, 10.411, 6.468], [7.702, 8.119, 7.403], [9.097, 1.572, 5.096], [6.765, 4.379, 11.544], [7.444, 1.621, 15.808], [4.488, 10.1, 8.066], [6.295, 1.896, 7.208], [0.465, 8.645, 10.179], [2.005, 0.744, 12.219], [5.653, 8.899, 5.891], [4.717, 10.113, 6.457], [10.487, 3.394, 6.398], [1.13, 2.92, 10.971], [2.845, 6.17, 11.59], [4.152, 6.425, 10.666], [4.682, 5.933, 23.904], [1.209, 5.979, 20.312], [5.029, 6.004, 18.176], [6.121, 9.436, 22.377], [0.008, 2.656, 18.347], [1.116, 2.555, 20.276], [5.595, 2.921, 14.749], [7.648, 0.561, 19.798], [2.525, 7.729, 19.784], [3.512, 9.594, 19.125], [6.383, 2.456, 20.261], [6.121, 0.592, 18.439], [2.24, 5.935, 23.853], [0.87, 2.435, 22.372], [9.932, 9.435, 23.904], [5.006, 0.686, 22.086], [6.682, 3.494, 17.963], [5.072, 2.391, 18.56], [0.994, 7.671, 18.47], [10.255, 7.685, 22.089], [5.556, 0.666, 15.061], [5.007, 7.684, 22.091], [3.714, 6.084, 19.905], [10.256, 4.186, 22.088], [10.191, 9.342, 18.368], [2.24, 2.436, 23.845], [2.95, 3.649, 15.21], [8.786, 4.184, 23.481], [6.123, 2.435, 22.382], [7.778, 4.087, 19.709], [9.932, 5.934, 23.904], [7.558, 7.621, 19.749], [4.105, 4.192, 18.254], [5.006, 4.184, 22.09], [2.282, 0.683, 21.89], [2.051, 2.007, 17.853], [0.871, 5.936, 22.378], [2.24, 9.439, 23.851], [3.534, 4.183, 23.478], [7.491, 2.438, 23.86], [7.534, 4.18, 21.897], [3.363, 7.111, 17.54], [2.631, 4.21, 19.788], [10.347, 5.903, 18.753], [7.534, 0.69, 21.897], [3.632, 2.276, 19.957], [7.533, 7.685, 21.896], [4.681, 9.434, 23.901], [3.534, 0.683, 23.476], [8.852, 5.943, 20.149], [6.12, 5.934, 22.38], [8.802, 9.325, 19.861], [3.535, 7.683, 23.479], [7.491, 9.438, 23.851], [6.339, 9.382, 20.295], [2.284, 4.186, 21.892], [1.22, 9.392, 20.285], [8.785, 7.684, 23.48], [9.934, 2.434, 23.901], [10.255, 0.684, 22.086], [2.029, 0.882, 15.079], [9.17, 4.321, 18.215], [4.681, 2.432, 23.904], [4.413, 0.598, 13.429], [2.147, 8.175, 14.663], [2.142, 0.769, 19.737], [7.491, 5.936, 23.853], [6.486, 5.724, 16.624], [6.359, 5.756, 19.86], [2.283, 7.684, 21.895], [0.871, 9.435, 22.376], [8.786, 0.684, 23.48], [2.716, 2.143, 16.149], [5.156, 9.493, 18.16], [1.208, 4.38, 18.392], [6.017, 7.842, 18.326], [0.005, 9.058, 12.87], [9.5, 0.078, 14.779], [0.332, 0.629, 18.797], [8.166, 9.597, 9.581], [3.719, 2.792, 12.182], [1.938, 5.313, 10.55], [6.98, 3.702, 15.944], [0.985, 9.807, 14.606], [5.869, 4.715, 12.814], [1.691, 7.409, 16.411], [8.847, 2.233, 19.608], [8.424, 9.121, 13.628], [4.44, 1.714, 16.708], [4.201, 3.993, 13.638], [0.142, 6.14, 16.586], [0.634, 9.207, 16.539], [8.66, 10.384, 17.412], [6.836, 9.914, 14.382], [8.557, 6.373, 16.162], [8.808, 7.382, 18.005]]}, "structure_after_r2SCAN": {"cell_angstrom": [10.5, 10.5, 29.0], "elements": "Si O O O O O O O O O Si O Si O O Si Si Si O O O O Si O O O O O Si O O Si O O O Si Si O O O O O O O O Si O Si O O Si Si Si O Si Si Si Si O O Si O O Si O O O Si O O Si O O O Hf Hf Hf O O Hf Hf O O O O Hf O O O Hf O O Hf O O O Hf O O Hf Hf Hf O Hf O O O O Hf O Hf O O O Hf Hf O O O O Hf O Hf O Hf O O O O Hf O O O O O O O Hf O O O O Hf Hf Ti Ti O O O O O O O O Sn Sn O Sn O Sn O Sn O O O O Sn O", "tags": "101111111000101100001001001001001111110001001000101111111000110011000111211211111111222211121212121221211221222221112122212122121222112111211222111111111111111111111111", "positions_angstrom": [[8.832, 0.555, 15.977], [1.604, 3.578, 8.506], [8.818, 1.599, 9.683], [10.012, 4.647, 9.836], [9.91, 1.688, 16.323], [5.641, 9.239, 10.36], [7.439, 0.308, 11.682], [5.953, 4.563, 10.099], [7.671, 8.249, 11.795], [5.848, 6.997, 8.868], [1.526, 3.075, 6.972], [8.261, 9.441, 5.241], [8.383, 1.578, 11.258], [1.726, 1.472, 6.907], [10.115, 6.598, 11.632], [0.573, 7.866, 11.566], [8.939, 3.014, 5.887], [4.393, 4.19, 6.914], [9.164, 0.213, 7.364], [5.529, 4.785, 5.856], [4.107, 0.768, 10.547], [5.599, 0.946, 6.07], [9.341, 0.075, 5.747], [4.868, 9.368, 16.229], [7.541, 5.536, 7.426], [2.897, 3.779, 6.309], [3.131, 5.418, 13.016], [0.413, 10.182, 5.485], [8.28, 0.438, 8.685], [8.58, 4.218, 15.02], [4.138, 5.215, 8.147], [7.196, 8.347, 5.873], [2.086, 7.475, 11.879], [8.949, 7.326, 14.551], [0.924, 0.46, 9.816], [0.792, 1.286, 11.211], [1.465, 9.5, 9.337], [7.441, 2.82, 11.61], [1.435, 9.415, 7.725], [3.192, 10.084, 5.837], [8.231, 4.339, 5.184], [9.833, 1.275, 11.972], [5.116, 2.912, 7.61], [6.744, 0.899, 8.4], [8.501, 6.763, 9.501], [7.1, 5.345, 5.866], [7.702, 2.66, 6.911], [7.386, 6.855, 8.369], [2.958, 9.115, 9.833], [7.171, 6.848, 5.186], [1.029, 4.069, 9.931], [4.991, 5.73, 9.453], [3.574, 1.076, 12.058], [8.028, 5.256, 11.568], [4.351, 9.926, 9.67], [9.166, 5.802, 10.605], [7.166, 9.427, 10.827], [1.708, 10.411, 6.468], [7.702, 8.119, 7.403], [9.097, 1.572, 5.096], [6.746, 4.3, 11.522], [7.404, 1.284, 15.621], [4.488, 10.1, 8.066], [6.295, 1.896, 7.208], [0.468, 8.463, 10.069], [1.958, 0.641, 12.17], [5.653, 8.899, 5.891], [4.717, 10.113, 6.457], [10.487, 3.394, 6.398], [1.076, 2.825, 10.936], [2.856, 6.076, 11.584], [4.156, 6.362, 10.669], [4.684, 5.51, 23.608], [1.205, 5.571, 20.011], [5.009, 5.601, 17.886], [6.122, 9.013, 22.081], [0.006, 2.261, 18.117], [1.13, 2.155, 20.0], [5.58, 2.611, 14.522], [7.668, 0.143, 19.477], [2.521, 7.3, 19.495], [3.49, 9.182, 18.87], [6.396, 2.047, 19.979], [6.101, 0.193, 18.17], [2.242, 5.512, 23.556], [0.872, 2.012, 22.076], [9.934, 9.012, 23.607], [5.008, 0.263, 21.79], [6.681, 3.133, 17.707], [5.096, 1.998, 18.318], [0.998, 7.264, 18.173], [10.256, 7.262, 21.793], [5.522, 0.336, 14.869], [5.009, 7.261, 21.794], [3.717, 5.676, 19.622], [10.258, 3.763, 21.792], [10.208, 8.942, 18.164], [2.242, 2.012, 23.549], [2.999, 3.495, 15.153], [8.788, 3.76, 23.184], [6.125, 2.012, 22.086], [7.782, 3.693, 19.434], [9.934, 5.511, 23.607], [7.545, 7.208, 19.451], [4.103, 3.778, 18.005], [5.008, 3.761, 21.793], [2.284, 0.26, 21.594], [2.062, 1.633, 17.641], [0.873, 5.513, 22.081], [2.242, 9.016, 23.554], [3.536, 3.76, 23.182], [7.493, 2.015, 23.563], [7.536, 3.757, 21.6], [3.34, 6.689, 17.256], [2.627, 3.785, 19.497], [10.348, 5.502, 18.45], [7.536, 0.267, 21.6], [3.646, 1.846, 19.695], [7.535, 7.262, 21.6], [4.683, 9.011, 23.605], [3.536, 0.26, 23.179], [8.859, 5.554, 19.853], [6.122, 5.511, 22.083], [8.804, 8.898, 19.619], [3.537, 7.26, 23.183], [7.492, 9.015, 23.554], [6.335, 8.972, 19.986], [2.286, 3.763, 21.595], [1.193, 8.958, 19.983], [8.787, 7.261, 23.183], [9.936, 2.01, 23.604], [10.256, 0.261, 21.789], [2.005, 0.666, 14.902], [9.17, 3.918, 17.944], [4.683, 2.009, 23.608], [4.372, 0.343, 13.261], [2.204, 7.983, 14.486], [2.166, 0.351, 19.462], [7.493, 5.513, 23.556], [6.478, 5.342, 16.329], [6.355, 5.354, 19.578], [2.285, 7.261, 21.599], [0.873, 9.012, 22.08], [8.788, 0.261, 23.184], [2.728, 1.91, 15.968], [5.14, 9.089, 17.919], [1.208, 3.983, 18.097], [5.987, 7.426, 18.042], [0.004, 8.928, 12.732], [9.452, -0.246, 14.651], [0.351, 0.232, 18.541], [8.157, 9.579, 9.552], [3.67, 2.663, 12.155], [1.939, 5.21, 10.571], [6.981, 3.362, 15.693], [0.989, 9.578, 14.448], [5.858, 4.641, 12.803], [1.68, 7.06, 16.121], [8.85, 1.839, 19.36], [8.411, 8.845, 13.5], [4.431, 1.37, 16.473], [4.201, 3.861, 13.571], [0.15, 5.765, 16.28], [0.578, 8.846, 16.302], [8.622, 10.084, 17.29], [6.793, 9.517, 14.306], [8.575, 5.996, 15.863], [8.792, 6.998, 17.706]]}, "run_times": ["melt and quench of 2 cells with the learned potential PET-MAD, 64 runs (168 atoms): 2,033 to 5,583 s each on 4 vCPUs (AMD EPYC, Intel Xeon).", "r²SCAN relaxation, 127 runs (168 atoms): 109 to 1,089 s each on 16 vCPUs (AMD EPYC, Intel Xeon).", "HSE06 single point, 3 runs (168 atoms): 490 to 1,494 s each on 16 vCPUs (AMD EPYC, Intel Xeon)."]}